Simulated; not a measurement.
{"formula": "Cs2PbZnBr6", "space_group": "Fm-3m", "property": "effective masses", "method": {"name": "r²SCAN+rVV10 without spin–orbit coupling or phonons, as the bare bands' conductivity masses, averaged over each edge's carriers at 300 K", "program": "The DFT code and BoltzTraP2 26.3.1", "known_error": "Without spin–orbit coupling, masses in compounds of Tl, Pb, Bi, Po or At can be far off, and in our tests on two lead chalcogenides were about four times the measured ones or more."}, "notes": ["The distance to the next band is the least at one k-point, among the states within 0.1 eV of the edge.", "Spin–orbit coupling on its heavy atoms can change the masses markedly.", "The remaining notes are on the crystal's structure and ground state.", "Without spin–orbit coupling, the gap in r²SCAN+rVV10 of a halide of Tl or Pb is typically about 10% too narrow.", "With spin–orbit coupling a gap in r²SCAN+rVV10 is usually too narrow, so it needn't be nearer the real one than the gap without."], "values": {"electron_mass_mₑ": 0.28, "electron_density_of_states_mass_mₑ": 0.69, "effective_density_of_conduction_states_at_300_K_per_cm3": 1.5e+19, "conduction_bottom_at": "L", "distance_to_the_next_conduction_band_eV": 2.59, "hole_mass_mₑ": 0.64, "hole_density_of_states_mass_mₑ": 2.0, "effective_density_of_valence_states_at_300_K_per_cm3": 6.9e+19, "valence_top_at": "X", "distance_to_the_next_valence_band_eV": 0.57}, "structure": {"cell": {"a": 11.102}, "sites": [["Cs", "8c", 0.25, 0.25, 0.25], ["Pb", "4a", 0, 0, 0], ["Zn", "4b", 0.5, 0.5, 0.5], ["Br", "24e", 0.2656, 0, 0]], "relaxed_in": "r²SCAN+rVV10", "starting_structure": "a calculated one from the Alexandria database"}, "ground_state": {"method": "r²SCAN+rVV10", "program": "dft", "energy_above_hull_meV_per_atom": 48, "magnetic_order": "none"}, "run_times": {"this_property": ["r²SCAN+rVV10 single point with band energies (10 atoms, 3×3×3 k-mesh, bands at 16 k-points): 12 s on 4 vCPUs (Intel Xeon).", "r²SCAN+rVV10 single point with band energies, 5 runs (10 atoms, 3×3×3 k-mesh): from 7 s (bands at 77 k-points) to 55 s (bands at 320 k-points) on 16 vCPUs (Intel Xeon), summing to 99 s.", "BoltzTraP2, band interpolation and Boltzmann transport (10 atoms, 2 bands, 362 irreducible k-points): 10 s on 4 vCPUs (AMD EPYC).", "Together these used 28 vCPU-minutes."]}}